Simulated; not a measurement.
{"film": "amorphous In–Ga oxide (In:Ga = 1:1)", "defect": "two H in an oxygen vacancy", "method": "Plane-wave PAW DFT in VASP 6.6.1, with the potentials In_d, Ga_d_GW, Zn, O and H, at 450 eV, in a periodic amorphous cell of about 72 metal atoms, made self-consistent at the one k-point (¼, ¼, ¼). Each run begins with a rough one in PBEsol, which in a charged cell gives a BRMIX warning, as it starts from neutral atoms. Every run is a single point at a structure that r²SCAN relaxed in our DFT code, in a cell that a learned potential had quenched. A defect's structure is a minimum from a search about one site. It needn't be the lowest there, nor its charge the stable one. The cell has one defect for about 100 O, and a uniform background cancels any charge. Its O are matched to the perfect film's by the least movement, which also names any vacant site, and a distance from the defect is from the nearest of that site and its H. r²SCAN and LAK are meta-GGAs, and HSE06 is a screened hybrid. A shift is a core electron's binding energy, as XPS sees it, less its element's mean in the perfect cell. An initial-state shift has no hole, and is that of the depth of r²SCAN's 1s level, for the metals too. A shift with the hole comes from the cost in total energy of taking an electron from one atom's O 1s, In 3d, Ga 2p or Zn 2p shell and out of the cell, while the valence electrons relax, without spin, and the atoms and the other core electrons are held. That cost less the 1s level's depth is set against its mean over eight O, or two atoms of that metal, drawn at random from the perfect cell, and the difference is added to the initial-state shift. A defect's cell is aligned with the perfect one on the levels of the half of the atoms that lie furthest from the defect. The atoms described are any hydroxyl's O, the nearest metal to any H on metal and, where electrons are trapped, the nearby metal or pair of metals whose spheres gain most s electrons in r²SCAN. Beside an H, those must also match the metals that hold the electrons in our DFT code. If that leaves no O or no metal, the most changed one is added, which is that within 4 Å whose 1s level the defect moves most, up or down. In, Ga and Zn count as bonded to O within 2.65, 2.35 and 2.5 Å, and to H within 2.45, 2.2 and 2.25, and H to O within 1.3.", "film's_making": "The film is modelled by 8 cubic, periodic and stoichiometric cells of 180 atoms, with no surface and no hydrogen of their own. A learned potential cooled each from a melt, at 10 K/ps from 1,900 to 700 K, at no pressure. r²SCAN relaxed the cells to zero pressure, though a cube keeps a shear stress of about 1 GPa, and aged them: it put a vacancy (neutral, and +2) or a proton at each O, or a hydride beside each metal atom, relaxed, undid that and relaxed again, and kept any form that was over 0.04 eV lower with no O–O or metal–metal bond. A wider search can still find lower ones. A sputtered or ALD film isn't made so, and its structure may differ.", "known_errors": "An initial-state shift can have the wrong sign beside a defect: in our first 450 or so defects, r²SCAN's hole added 0.4 to 1.0 eV at a hydroxyl, and took 0.3 to 1.0 eV from a metal with trapped electrons, 0.2 ± 0.1 from a hydride's metal and 0.1 ± 0.2 from an O beside a vacancy. Beside a charged defect that was alone, with no free carriers, the shifts would be roughly 0.2 eV higher for each positive charge and lower for each negative one, which can be 100% of them, and that isn't added. The few drawn atoms leave the zero of the shifts with a hole unsure by about 0.04 eV, or 8% of a shift of 0.5 eV. In five defects' cells, a cutoff of 600 eV or four k-points moved r²SCAN's shifts by at most 0.01 eV, or 2% of their mean size. Between gases, such shifts were within about 5% of those of PySCF with all electrons, though each metal had only two or three gases. No larger cell was tried, and no second code has repeated a film.", "lab_check": "Against hydroxyls' measured O 1s shifts in eight crystalline hydroxides and oxyhydroxides, r²SCAN's were 14% (0.16 eV) off on average, mostly too small, which passes our bar of 25%. LAK's and HSE06's were 12% off. In amorphous InGaZnO₄, ZnGa₂O₄ and ZnAl₂O₄, seven separations of O 1s from a metal's line, less the same in that metal's own oxide, were 92% (0.23 eV) off in r²SCAN, which misses that bar, though the sources themselves scatter by 0.1 to 0.3 eV. The shifts of metal–metal bonds in GaSe and InSe had the right sign and were 33% too small, but are too few for a test. No shift at a vacancy or a hydride was checked.", "series": "XPS shifts: pairs of H in oxygen vacancies in amorphous In–Ga oxide (In:Ga = 1:1)", "cell": {"name": "cell 5, site 122", "atoms_with_no_defect": "In36 Ga36 O108", "side_Å": 13.21, "film's_density_g/cm³": 6.02}, "charge": "0", "hydrogen_is": "two H on metals", "metals_about_the_vacant_site_in_the_perfect_film": "In2Ga2", "atoms_within_4_Å_of_the_defect_or_described_below,_by_their_numbers_in_this_cell,_xyz_in_Å": "the vacant site: -0.68 0.26 0.13; H 179: 0.00 0.00 0.00; H 180: -2.03 0.22 0.18; Ga 66: -2.21 1.64 -0.65; In 32: 1.43 0.69 0.86; Ga 45: -0.33 -0.99 -1.61; In 25: -2.86 0.46 1.92; O 84: -1.66 0.18 -2.14; O 81: -3.60 2.08 0.68; O 152: 0.11 -2.47 -0.40; O 95: 1.19 -0.29 -2.40; O 116: -2.18 -1.47 2.36; O 86: -1.19 2.99 0.21; O 125: 1.82 2.04 -0.72; O 154: 2.64 -1.05 0.49; O 76: -1.42 1.74 2.74; O 161: -3.05 -2.60 -0.51; O 170: -4.67 0.55 -1.49; O 101: -4.95 -0.29 1.22; O 87: 1.16 0.01 2.97; Ga 64: 1.77 -2.66 0.67; In 15: -1.53 -2.90 1.03; Ga 42: 1.70 1.49 -2.42; Ga 36: -5.24 1.40 0.16; O 140: -2.83 2.77 -1.99; O 88: 0.42 -2.79 2.15; O 137: -0.86 -2.59 -2.65; In 23: -4.95 -2.21 0.38; In 18: -2.06 3.55 2.07; O 112: 2.52 2.21 1.90; Ga 38: 0.42 -1.56 3.58; Ga 55: -2.54 -0.36 -3.68", "atoms": [{"line": "O 1s of atom 81", "is": "the most changed O within 4 Å", "neighbours_(and_how_many_O_each_metal_has)": "Ga at 1.85 Å (5 O), Ga at 1.97 Å (4 O), In at 2.17 Å (5 O), In at 2.54 Å (6 O)", "from_the_defect_Å": 2.48, "in_the_perfect_film": "Ga at 1.86 Å (5 O), Ga at 1.90 Å (5 O), In at 2.05 Å (5 O)", "moved_from_there_Å": 0.61, "initial-state_shift_in_r²SCAN_eV": -0.55, "of_which_the_change_from_the_perfect_film_eV": -0.53, "shift_with_the_hole_eV": {"r²SCAN": -0.52, "LAK": -0.53, "HSE06": -0.54}}, {"line": "In 3d of atom 32", "is": "the nearest metal to an H on metal", "neighbours": "O at 2.12, 2.14, 2.15 and 2.23 Å; H at 1.80 Å; nearest metal In at 3.24 Å", "from_the_defect_Å": 1.8, "in_the_perfect_film": "O at 2.11, 2.16, 2.18, 2.18 and 2.18 Å; nearest metal In at 3.28 Å", "moved_from_there_Å": 0.19, "initial-state_shift_in_r²SCAN_eV": 0.35, "of_which_the_change_from_the_perfect_film_eV": -0.01, "shift_with_the_hole_eV": {"r²SCAN": 0.13, "LAK": 0.13, "HSE06": 0.16}}, {"line": "Ga 2p of atom 66", "is": "the nearest metal to an H on metal", "neighbours": "O at 1.86, 1.89, 1.97 and 2.16 Å; H at 1.65 Å; nearest metal In at 2.90 Å", "from_the_defect_Å": 1.65, "in_the_perfect_film": "O at 1.90, 1.91, 1.91, 2.01 and 2.04 Å; nearest metal In at 2.99 Å", "moved_from_there_Å": 0.36, "initial-state_shift_in_r²SCAN_eV": -0.1, "of_which_the_change_from_the_perfect_film_eV": 0.03, "shift_with_the_hole_eV": {"r²SCAN": -0.33, "LAK": -0.29, "HSE06": -0.35}}], "other_atoms_within_4_Å": {"columns": "the atom (and its neighbours), its distance from the defect in Å, its initial-state shift in r²SCAN, and the change in that from the perfect film, in eV", "rows": ["Ga 45 (4 O and 1 H, was 5 O) 1.92 0.54 0.45", "In 25 (5 O and 1 H, was 5 O) 1.94 -0.33 -0.24", "O 84 (Ga3) 2.35 0.32 0.16", "O 152 (InGa3) 2.51 0.73 0.09", "O 95 (InGa2) 2.69 0.37 0.29", "O 116 (In3) 2.77 -0.42 -0.23", "O 86 (In2Ga) 2.77 -0.78 0.07", "O 125 (In2Ga) 2.83 -0.32 -0.12", "O 154 (In2Ga) 2.88 -0.11 -0.04", "O 76 (In3) 3.03 -0.51 -0.15", "O 161 (In2Ga) 3.08 0.30 0.04", "O 170 (Ga3) 3.14 0.36 0.17", "O 101 (In3Ga, was In2Ga) 3.14 0.06 0.28", "O 87 (In3Ga) 3.18 0.15 -0.04", "Ga 64 (5 O) 3.27 0.32 0.07", "In 15 (5 O) 3.27 0.20 0.04", "Ga 42 (4 O) 3.31 -0.18 0.13", "Ga 36 (5 O) 3.42 -0.14 -0.03", "O 140 (InGa2) 3.45 -0.39 0.09", "O 88 (In2Ga2) 3.55 0.53 0.08", "O 137 (Ga3) 3.81 0.22 0.18", "In 23 (4 O) 3.81 0.61 0.16", "In 18 (6 O, was 5 O) 3.83 -0.14 -0.04", "O 112 (In3Ga) 3.85 -0.10 0.02", "Ga 38 (4 O) 3.92 0.32 0.01", "Ga 55 (4 O) 3.93 0.22 0.13"]}, "initial-state_shifts_in_r²SCAN_of_the_cell's_107_O": {"mean_change_from_the_perfect_film_of_the_17_within_4_Å_eV": 0.02, "greatest_eV": {"here": 1.02, "at_the_same_sites_in_the_perfect_film": 0.98}, "number_over_+0.8_eV": {"here": 2, "at_the_same_sites_in_the_perfect_film": 2}}, "mean_seconds_for_one_hole_on_16_vCPUs,_with_the_last_two_starting_from_r²SCAN's_orbitals": {"the start in PBEsol": 274, "r²SCAN": 396, "LAK": 525, "HSE06": 2368}, "run_times": ["r²SCAN ground state, with core levels and field gradients, in VASP, 2 runs (180 to 181 atoms): 749 to 792 s each on 16 vCPUs (AMD EPYC, Intel Xeon).", "single points with a core hole in r²SCAN, then LAK, then HSE06, in VASP, 3 runs (181 atoms): 3,192 to 3,945 s each on 16 vCPUs (AMD EPYC, Intel Xeon).", "LAK ground state, with core levels and field gradients, in VASP (181 atoms): 817 s on 16 vCPUs (AMD EPYC).", "HSE06 ground state, with core levels and field gradients, in VASP (181 atoms): 2,869 s on 16 vCPUs (AMD EPYC)."]}